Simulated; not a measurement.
{"formula": "ZnWN2", "space_group": "P6_3/mmc", "property": "point defect", "of": {"defect": "Mn on Zn's site"}, "method": {"name": "r²SCAN supercell at one k-point, searched from several starting structures in PBEsol, corrected for its size, and set against HSE06's band edges", "program": "VASP 6.6.1, with our DFT code for the band edges and the permittivity, and pydefect 0.10.1 for the correction", "known_error": "Twenty-nine levels of Ti to Cu, nearly all in tetrahedral semiconductors, were 0.2 eV from measured ones on average, but both in gaps of over 3.5 eV were 0.8 too high; formation energies were 0.5 eV off for Schottky and Frenkel pairs, nearly all in halides, and a like calculation of neutral oxygen vacancies was 0.8 eV off."}, "notes": ["Charges from +3 to −1 were calculated, in a supercell of 96 atoms whose images lie 10.1 Å apart. There, at one mean-value k-point, away from Γ, VASP relaxed 26 defect structures with PBEsol, and then, with r²SCAN, the best at each charge that the defect held. A relaxation stops, often at its first step in the second functional, once it is predicted to gain under 4 meV more in the first or 8 meV in the second, and that gain is counted. One that runs out of steps may have up to 50 meV left. The size correction (after Kumagai and Oba) uses a static permittivity of 18 to 36 by axis.", "Where Mn has a partly filled d or f shell, its levels are less sure, since r²SCAN misplaces such a shell.", "Only the nearest neighbours are listed, so longer bonds may be left out."], "caution": "Some of these results are doubtful; see the notes after them.", "structure": {"cell": {"a": 2.904, "c": 10.768}, "sites": [["Zn", "2a", 0, 0, 0], ["W", "2c", "1/3", "2/3", 0.25], ["N", "4f", "1/3", "2/3", 0.6294]], "relaxed_in": "r²SCAN", "starting_structure": "a calculated one from the Open Quantum Materials Database"}, "values": {"host_band_gap_eV": 0.96, "stable_charges": [0], "transition_levels": [], "formation_energy_with_fermi_level_at_valence_band_top_eV": {"0": -0.11}, "formation_energy_with_fermi_level_in_mid_gap_eV": -0.11, "growth_for_these_energies": {"chemical_potentials_from_elements_at_0_K_eV": {"Mn": -0.72, "Zn": 0.0}, "in_equilibrium_with": ["the phases into which the crystal would decompose, in its place", "elemental Zn", "solid W₂N₃ from the Materials Project", "solid Zn₃WN₄ from the Materials Project", "solid MnWN₂ from our own calculations"]}, "unpaired_electrons": {"0": 5}}, "ground_state": {"method": "r²SCAN", "program": "our DFT code", "energy_above_hull_meV_per_atom": 35, "magnetic_order": "none"}, "notes_on_the_results": {"notes": ["Its formation energy is below zero at every Fermi level, so either the crystal takes up this defect in bulk, or a competing phase that would limit it isn't listed.", "Aligned by the mean electrostatic potential, HSE06's valence-band top lies 0.26 eV below r²SCAN's, and its conduction-band bottom 0.21 eV above r²SCAN's, whose gap is 0.48 eV with the supercell's settings. These values leave out spin–orbit coupling, which hardly changes the ground state's gap. Unless it is said below, a deep level stays put while those edges move, so its depth changes by that edge's shift.", "The defect is neutral at every Fermi level, with no level in the gap.", "At a charge of 0, with five unpaired electrons and 90% of the atoms' spin on one Mn, it has 6 N at 2.19 Å, where Zn had 6 N at 2.18 Å.", "By these energies the crystal can't form from N₂ at 1000 K and 1 bar (−1.03 eV for N), so, of the growths that its competing phases allow, the one that needs the least of that gas is taken, whether or not it is the best. These energies put the crystal 35 meV per atom above its competing phases of other formulas, so it is taken as level with them, which narrows the chemical potentials' range or fixes them.", "With the Fermi level at the valence-band top, the formation energy is 1.75 eV at a charge of +1 and 3.14 eV at −1. By these runs those charges are never stable, and in a larger cell the defect may not keep them.", "Elemental Mn is taken as antiferromagnetic, body-centred cubic δ-Mn. That came out below α-Mn, the real form at room temperature, in the collinear magnetic orders that we calculated.", "The remaining notes are on the crystal's structure and ground state.", "Another structure of this formula, one built by analogy with a form of ZnMoN₂, in space group P6_3mc, lies 24 meV per atom below the crystal.", "In r²SCAN, a gap as narrow as this crystal's is often half the real one, or less."]}, "run_times": {"this_property": ["Our DFT code, r²SCAN single point (8 atoms, 192 k-points): 8 s on 4 vCPUs (Intel Xeon Platinum 8375C).", "Our DFT code, HSE06 single point with band energies (8 atoms, 243 k-points, bands at 2 k-points): 37 s on 16 vCPUs (AMD EPYC).", "Our DFT code, HSE06 single point (8 atoms, 243 k-points): 33 s on 16 vCPUs (Intel Xeon).", "Our DFT code, r²SCAN single point with band energies (8 atoms, 300 k-points, bands at 4 k-points): 6 s on 4 vCPUs (AMD EPYC).", "Our DFT code, r²SCAN DFPT Γ-point phonons, permittivity and Born charges with their ground state (8 atoms, 243 k-points, further k-points of its own for the field's response): 15 s on 16 vCPUs (AMD EPYC).", "pydefect, finite-size charge corrections, 27 runs: 2 to 3 s each on 4 vCPUs, summing to 66 s.", "Its runs, timed or not, include those on the perfect crystal, and any on an element, but not those behind its hull of competing phases."]}}